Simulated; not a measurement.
{"formula": "Cs2H3AsSeO8", "space_group": "P-1", "property": "band gap", "method": {"name": "HSE06, without phonons or spin–orbit coupling, but for the values that name the coupling", "program": "dft"}, "notes": ["Coordinates of k are in the reciprocal axes of the conventional cell."], "values": {"band_gap_eV": 6.08, "gap_type": "indirect", "valence_top_at": "zone-boundary point k = (0, 0.5, 0)", "conduction_bottom_at": "Γ", "least_direct_gap_eV": 6.14, "least_direct_gap_at": "Γ", "band_gap_with_spin_orbit_eV": 6.08}, "structure": {"cell": {"a": 7.99, "b": 8.052, "c": 8.065, "alpha": 88.03, "beta": 88.88, "gamma": 79.35}, "sites": [["Cs", "2i", 0.1125, 0.2789, 0.6594], ["Cs", "2i", 0.3793, 0.2269, 0.1675], ["H", "1a", 0, 0, 0], ["H", "1h", 0.5, 0.5, 0.5], ["H", "2i", 0.231, 0.8794, 0.6186], ["H", "2i", 0.2633, 0.6163, 0.05], ["As", "2i", 0.1046, 0.7488, 0.8327], ["Se", "2i", 0.3827, 0.7514, 0.3313], ["O", "2i", -0.0014, 0.339, 0.3025], ["O", "2i", 0.0151, 0.1446, 0.017], ["O", "2i", 0.2244, 0.8877, 0.7429], ["O", "2i", 0.247, 0.9016, 0.421], ["O", "2i", 0.2546, 0.5937, 0.9295], ["O", "2i", 0.2818, 0.6139, 0.2506], ["O", "2i", 0.4899, 0.3527, 0.5186], ["O", "2i", 0.498, 0.1685, 0.8036]], "relaxed_in": "r²SCAN", "starting_structure": "a calculated one from the Materials Project"}, "ground_state": {"method": "r²SCAN", "program": "dft", "energy_above_hull_meV_per_atom": 4, "band_gap_eV": 4.86, "magnetic_order": "none"}, "notes_on_the_results": {"notes": ["Spin–orbit coupling doesn't change the gap in r²SCAN on this structure, and so is taken not to change HSE06's."], "on_the_method": {"known_error": "In our tests on 19 crystals other than halides to which it gave over 6 eV, HSE06 missed the measured gap, mostly an edge of absorption, by 0.65 eV on average, and was usually too narrow."}}, "run_times": {"this_property": ["HSE06 single point with band energies (30 atoms, 12 k-points, bands at 6 k-points): 33 s on 16 vCPUs (Intel Xeon).", "r²SCAN+SOC single point with band energies (30 atoms, 3×3×3 k-mesh, with a search for the band edges over many further k-points): 26 s on 16 vCPUs (Intel Xeon).", "Together these used 16 vCPU-minutes.", "Of these, the runs added for a study of the band edges with spin–orbit coupling (methods run: r²SCAN+SOC) used 6.9 vCPU-minutes.", "A calculation may also rest on runs that weren't added for it."]}}